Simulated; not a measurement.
{"formula": "La2Pt6SnSi", "space_group": "Pmmn", "property": "Mössbauer parameters", "of": {"nucleus": "119Sn"}, "method": {"name": "r²SCAN", "program": "dft", "known_error": "In our tests its isomer shifts missed 27 measured ones by 0.12 mm/s on average, and its splittings were typically a quarter off, and too large for tin(II)."}, "notes": ["The parameters are for atoms at rest. Velocities are for the γ ray of 23.87 keV. The splitting has the sign of eQVzz, for the excited level's tabulated quadrupole moment Q of −132 mb (Stone, IAEA, INDC(NDS)-0833, 2021).", "The isomer shift is against CaSnO₃ or SnO₂, from the density at the nucleus by a straight line that is fitted to the measured shifts of 27 sites. How well it ranks similar crystals hasn't been tested.", "Spin–orbit coupling is left out, which can move the gradients at and beside Pt and Sn. In our tests it moved some heavy elements' by next to nothing, and Bi's in Bi₂Se₃ by over half."], "values": {"sites": {"Sn": {"isomer_shift_mm_per_s": 1.56, "quadrupole_splitting_mm_per_s": -0.53, "Vzz_1e21_V_per_m2": 6.24, "asymmetry": 0.37, "Vzz_axis": "along b"}}}, "structure": {"origin_choice": 2, "cell": {"a": 5.585, "b": 8.699, "c": 8.588}, "sites": [["La", "4e", 0.25, 0.0027, 0.2297], ["Pt", "4e", 0.25, 0.5025, 0.6034], ["Pt", "4f", 0.0016, 0.25, 0.5], ["Pt", "4f", 0.5075, 0.25, 0.0353], ["Sn", "2a", 0.25, 0.25, 0.7799], ["Si", "2b", 0.25, 0.75, 0.7361]], "relaxed_in": "r²SCAN", "starting_structure": "a calculated one from the Alexandria database"}, "ground_state": {"method": "r²SCAN", "program": "dft", "energy_above_hull_meV_per_atom": 57, "magnetic_order": "none"}, "notes_on_the_results": {"notes": ["By Löwdin's projections, Sn's valence shell holds 1.39 s and 2.94 p electrons, of which the p orbital along the axis of Vzz holds 0.92 electrons, and the two across it 1.01 each on average. These counts move charge from anions to cations, so they compare only between sites with like neighbours, and to about 0.03 electron. In our tests an imbalance of under 0.2 electron followed the gradient poorly. In a few test crystals an s electron was worth about +3.6 mm/s of shift, and a p electron −0.4."]}, "run_times": {"this_property": ["r²SCAN single point with electric field gradients, 2 runs (20 atoms): 32 s (224 k-points) and 54 s (480 k-points) on 16 vCPUs (Intel Xeon).", "r²SCAN single point (20 atoms, 224 k-points): 45 s on 16 vCPUs (Intel Xeon).", "Together these used 35 vCPU-minutes."]}}